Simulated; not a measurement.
{"formula": "AgBi3O2(PO4)2", "space_group": "P1", "property": "point defect", "of": {"defect": "Ag on Bi's site", "site": ["Bi", "1a", 0.18, 0.5857, 0.072]}, "method": {"name": "r²SCAN supercell at one k-point, searched from several starting structures in PBEsol, corrected for its size, and set against HSE06's band edges", "program": "VASP 6.6.1, with our DFT code for the band edges and the permittivity, and pydefect 0.10.1 for the correction"}, "notes": ["Where Ag has a partly filled d or f shell, its levels are less sure, since r²SCAN misplaces such a shell.", "Only the nearest neighbours are listed, so longer bonds may be left out. In such a compound of Bi, HSE06's gap may be too wide as well as too narrow, and the levels' depths err with it. The edges' error also passes into the formation energies of charged states, and of those with a shallow or localised carrier.", "The remaining notes are on the crystal's structure and ground state.", "r²SCAN puts Cu's and Ag's filled d levels too high, so such a compound's gap is typically 0.8 to 1.5 eV too narrow, and can close.", "With spin–orbit coupling a gap in r²SCAN is usually too narrow, so it needn't be nearer the real one than the gap without."], "caution": "Some of these results are doubtful; see the notes after them.", "structure": {"cell": {"a": 5.673, "b": 6.636, "c": 6.885, "alpha": 105.64, "beta": 109.56, "gamma": 99.34}, "sites": [["Ag", "1a", 0, 0, 0], ["Bi", "1a", 0.18, 0.5857, 0.072], ["Bi", "1a", 0.4304, 0.1922, 0.7336], ["Bi", "1a", 0.7499, 0.4104, 0.327], ["P", "1a", 0.3911, 0.6506, 0.6555], ["P", "1a", 0.8098, 0.9665, 0.4295], ["O", "1a", 0.2112, 0.6411, 0.4251], ["O", "1a", 0.2132, 0.5123, 0.7303], ["O", "1a", 0.3527, 0.3189, 0.064], ["O", "1a", 0.5036, 0.8876, 0.8157], ["O", "1a", 0.5965, 0.0818, 0.4408], ["O", "1a", 0.6054, 0.5406, 0.6436], ["O", "1a", 0.6696, 0.7254, 0.2754], ["O", "1a", 0.8249, 0.3502, 0.0138], ["O", "1a", 0.9751, 0.0839, 0.3334], ["O", "1a", 0.9912, 0.9746, 0.6555]], "relaxed_in": "r²SCAN", "starting_structure": "a guess, made by putting other elements into another crystal's structure, and relaxing or resizing it with learned potentials"}, "values": {"host_band_gap_eV": 3.72, "stable_charges": [0, -1, -2], "further_charges_may_be_stable": true, "transition_levels": [{"charges": "0/-1", "above_valence_band_eV": null, "below_conduction_band_eV": null}, {"charges": "-1/-2", "above_valence_band_eV": null, "below_conduction_band_eV": null}], "formation_energy_with_fermi_level_at_valence_band_top_eV": {"0": null, "-1": null, "-2": 3.5}, "formation_energy_with_fermi_level_in_mid_gap_eV": -0.22, "growth_for_these_energies": {"chemical_potentials_from_elements_at_0_K_eV": {"Ag": 0.0, "Bi": -2.5}, "in_equilibrium_with": ["elemental Ag", "solid AgBi₆O₄(PO₄)₄ (structure by analogy)", "solid Bi₃O₃(PO₄) (structure by analogy)", "solid BiPO₄ from the Materials Project"]}, "unpaired_electrons": {"-1": 1, "-2": 0}}, "ground_state": {"method": "r²SCAN", "program": "our DFT code", "energy_above_hull_meV_per_atom": 5, "magnetic_order": "none"}, "notes_on_the_results": {"notes": ["Charges from 0 to −4 were calculated, in a supercell of 80 atoms whose images lie 10.8 Å apart. There, at one mean-value k-point, away from Γ, VASP relaxed 19 defect structures with PBEsol, and then, with r²SCAN, the best at each charge that the defect held. A relaxation stops, often at its first step in the second functional, once it is predicted to gain under 4 meV more in the first or 8 meV in the second, and that gain is counted. One that runs out of steps may have up to 50 meV left. The size correction (after Kumagai and Oba) uses a static permittivity of 17 to 32 by axis. Of three sites it is on the one that is lowest at a charge of −2, by 0.25 and 0.42 eV in PBEsol. Its other charges were started only there, and on another site its levels may differ.", "Aligned by the mean electrostatic potential, HSE06's valence-band top lies 0.85 eV below r²SCAN's, and its conduction-band bottom 0.29 eV above r²SCAN's, whose gap is 2.58 eV with the supercell's settings. These values leave out spin–orbit coupling, which narrows the ground state's gap by 0.46 eV. Unless it is said below, a deep level stays put while those edges move, so its depth changes by that edge's shift.", "The level (0/−1) isn't given: a further hole may well be held like the one before it, but this method can't show how deeply. It isn't known whether the defect can turn positive. It isn't clear whether one of its orbitals shifts with a band edge from r²SCAN to HSE06, which leaves its level (−1/−2) unsettled.", "At a charge of −2, it has 5 O at 2.30 to 2.66 Å, where Bi had 5 O at 2.16 to 2.53 Å. At a charge of −1, with one unpaired electron and 56% of the atoms' spin on four Ag, it has 5 O at 2.28 to 2.58 Å, where Bi had 5 O at 2.16 to 2.53 Å. At a charge of −4, it has 5 O at 2.26 to 2.67 Å, where Bi had 5 O at 2.16 to 2.53 Å, and one O atom has moved 0.9 Å towards the defect's site.", "By these energies the crystal can't form from O₂ at 1000 K and 1 bar (−1.10 eV for O), so, of the growths that its competing phases allow, the one that needs the least of that gas is taken, whether or not it is the best. These energies put the crystal 5 meV per atom above its competing phases of other formulas, which is within the functional's error, so it is taken as level with them, which narrows the chemical potentials' range or fixes them.", "At a charge of −1 the defect can capture an electron from the conduction-band bottom, which frees 2.73 eV. Its luminescence isn't settled, since its level (−1/−2) turns on whether one of its orbitals moves with a band edge, which is in doubt, so these numbers are only for information. The atoms then move, by 3.4 amu^½ Å in mass-weighted distance, and give 0.56 eV to phonons, so the emission peaks at 2.16 eV. Of that relaxation, 0.32 eV is the correction for the cell's size, mostly for the ions' polarisation beyond it. The motion and its forces are only those within the cell. By the forces that set off that motion, the phonons' mean energy is 48 meV, and so the Huang–Rhys factor is 12. That makes the band 0.39 eV wide at half its height in the cold, and 0.45 eV at 300 K. The two states' parabolas cross 2.1 eV up, which is the classical barrier to capture without light. Any error in HSE06's gap passes into these energies.", "These further numbers aren't settled. By r²SCAN's own states, at 0, −1, −2, −3 and −4, (0/−1) lies 1.00 eV inside the valence band. A carrier in a wide orbital is counted from its band edge there, and moves with it from r²SCAN to HSE06. The energy of so spread a hole depends on the cell. At its one k-point, the perfect crystal's highest filled level lies 0.09 eV below the valence-band top.", "At a charge of −4, but for the move of the conduction-band bottom to HSE06's, electrons are bound hardly more deeply than in the perfect crystal, if at all, and may lie on the host. So that charge isn't counted. Whether a charge more negative than −2 is stable isn't known, since that turns on an energy that this method can't give.", "These numbers aren't settled, and are only for information. With the Fermi level at the valence-band top, the formation energy came out at 2.45 eV or less at a charge of 0, 2.51 eV at −1, 6.90 eV at −3 and 9.95 eV at −4. A bound isn't a run's energy, but that of the next charge with a weakly bound carrier added. Counted from the valence-band top, the runs put the level (−1/−2) at 0.99 eV and the level (−2/−4) at 3.22 eV.", "With the Fermi level less than 1.97 eV below the conduction-band bottom its energy is below zero, so it would form until it had pushed the Fermi level back."], "on_the_method": {"known_error": "This sort of defect wasn't checked systematically, but donors' levels deeper than 0.1 eV were 0.4 eV from measured ones on average, and anion vacancies' 0.6 eV; formation energies were 0.5 eV off for Schottky and Frenkel pairs, nearly all in halides, and a like calculation of neutral oxygen vacancies was 0.8 eV off."}}, "run_times": {"this_property": ["Our DFT code, r²SCAN single point (16 atoms, 48 k-points): 19 s on 4 vCPUs (AMD EPYC).", "Our DFT code, HSE06 single point with band energies (16 atoms, 48 k-points, bands at 3 k-points): 3.0 min on 16 vCPUs (AMD EPYC).", "Our DFT code, r²SCAN single point with band energies (16 atoms, 100 k-points, bands at 4 k-points): 12 s on 16 vCPUs (AMD EPYC).", "Our DFT code, r²SCAN DFPT Γ-point phonons, permittivity and Born charges with their ground state (16 atoms, 80 k-points, further k-points of its own for the field's response): 92 s on 16 vCPUs (AMD EPYC).", "pydefect, finite-size charge corrections, 31 runs: 2 to 4 s each on 4 vCPUs, summing to 82 s.", "Its runs, timed or not, include those on the perfect crystal, and any on an element, but not those behind its hull of competing phases."]}}